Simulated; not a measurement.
{"formula": "MgNiFeO(PO4)2", "space_group": "Pnma", "property": "refractive index and optical absorption", "method": {"name": "r²SCAN+U by independent particles, moved to HSE06's gap, without excitons, local fields, phonons or spin–orbit coupling", "program": "dft", "known_error": "We have no test on magnets, and in our tests on 54 other crystals with direct gaps over 1.2 eV, it missed the refractive index measured below the gap by 3% on average."}, "notes": ["HSE06 can hold up moments and open a false gap in a compound that is really a metal, as many with one d electron or a mixed valence are.", "The onsets share the error of HSE06's gap. In our tests on 44 magnetic insulators of 3d metals, HSE06 missed the measured gap, mostly an edge of absorption, by 0.7 eV on average, and was usually too wide.", "The remaining notes are on the crystal's structure and ground state.", "In our tests on oxides, the gap in r²SCAN with a U missed measured ones by 0.5 eV on average, and was about as often too wide as too narrow.", "r²SCAN+U can choose the wrong magnetic order, or give one to a crystal that really has none."], "caution": "Some of these results are doubtful; see the notes after them.", "structure": {"cell": {"a": 13.94, "b": 6.208, "c": 7.129}, "sites": [["Mg", "4c", 0.2193, 0.25, 0.0857], ["Ni", "4a", 0, 0, 0], ["Fe", "4c", 0.1199, 0.25, 0.6438], ["P", "4c", 0.3082, 0.25, 0.6193], ["P", "4c", 0.426, 0.25, 0.1374], ["O", "4c", 0.0008, 0.25, 0.514], ["O", "4c", 0.0537, 0.25, 0.8741], ["O", "4c", 0.2337, 0.25, 0.458], ["O", "4c", 0.2463, 0.25, 0.8006], ["O", "4c", 0.4748, 0.25, 0.3304], ["O", "8d", 0.1337, 0.5381, 0.114], ["O", "8d", 0.1443, 0.5609, 0.6242]], "relaxed_in": "r²SCAN+U (U = 2.4 eV on Ni and 2.5 eV on Fe)", "starting_structure": "a calculated one from the Materials Project"}, "values": {"refractive_index_at_long_wavelengths": 2.46, "electronic_permittivity": 6.07, "refractive_index_at_589_nm": 1.32, "refractive_index_at_589_nm_by_polarisation": {"along a": 1.53, "along b": 1.14, "along c": 1.36}, "birefringence_at_long_wavelengths": 0.347, "birefringence_at_589_nm": 0.392, "abbe_number": null, "onset_of_direct_absorption_at_1_per_μm_eV": 1.27, "onset_above_band_gap_eV": 0.02, "onset_of_direct_absorption_at_10_per_μm_eV": 1.29, "direct_absorption_at_589_nm_per_μm": 11, "efficiency_of_an_ideal_solar_cell_0.5_μm_thick_by_direct_absorption_percent": 32.2}, "ground_state": {"method": "r²SCAN+U", "program": "dft", "energy_above_hull_meV_per_atom": 89, "magnetic_order": "antiferromagnetic"}, "notes_on_the_results": {"notes": ["Every transition is moved up by 0.74 eV, which makes the least direct gap 1.27 eV, as in HSE06. The band gap in HSE06 is 1.25 eV, and without phonons nothing is absorbed between the two.", "The transition across r²SCAN+U's least direct gap is weak: its Kane energy 2|p|²/m is 0.26 eV, as a mean over polarisations (0.05 along a, 0.74 along b and 0.00 along c). No transition at that point up to 3.0 eV higher has a mean Kane energy of 1 eV. But absorption is strong just above that gap, so the transition across the least direct gap doesn't describe the edge.", "The polarisations' onsets lie close together: their spread, from where one reaches 1 per μm to where all do, is 0.05 eV.", "Up to 8 eV, the mean ε₂, smoothed by 0.1 eV, has 5 peaks, of which the lowest in energy and the most prominent are 14 at 1.4 eV, 1.9 at 2.7 eV, 1.6 at 4.6 eV and 2.0 at 5.9 eV.", "Light of 589 nm lies above the direct gap, so the index there is the real part of a complex one, which we haven't tested and which can change fast with the wavelength. The mean index rises by 0.5601 from 656 to 486 nm, for an Abbe number of 0.6, which doesn't count, since the crystal absorbs at or near those wavelengths.", "Sunlight (AM1.5G) offers 37.8 mA/cm² above the band gap of 1.25 eV, of which a film 500 nm thick on a mirror, with no reflection at its front, absorbs 36.8. With only the radiative loss of a perfect absorber with that gap, a film's efficiency would be 32.2%. That is as uncertain as the absorption near the edge.", "The shift exceeds the gap that it corrects, so the strength of the absorption near the edge is uncertain. Where that absorption is strong, the index is uncertain too, even at long wavelengths. In a magnet one shift for all transitions is crude, and those within an ion's own shell, which colour many such crystals, are missing."]}, "run_times": {"this_property": ["HSE06 single point with band energies (112 atoms, 4 k-points, bands at 3 k-points, spin-polarised): 11 min on 32 vCPUs (Intel Xeon).", "r²SCAN+U single point with independent-particle optics (112 atoms, 32 k-points, 798 bands, k·p interpolation between the k-points, spin-polarised): 28 min on 16 vCPUs (Intel Xeon).", "r²SCAN+U single point with independent-particle optics (112 atoms, 32 k-points, 1 k-point for the optics, 215 empty bands, spin-polarised): 32 min on 16 vCPUs (Intel Xeon).", "Together these used 22 vCPU-hours."]}}